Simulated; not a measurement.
{"kind": "the pinning of a ferroelectric domain wall by a point defect", "material": "HfO₂", "phase": "the polar orthorhombic phase (Pca2₁), with its long axis a, its polar and spacer layers of oxygen stacked along b, and its polar axis c. Its non-polar parent is taken as the cubic fluorite", "condition": "on its own relaxed lattice", "wall": "180° wall on (100), with the tetragonal pattern reversed and the polar layers in register", "domains": "B is A under the operation (a,b,−c) about a cation's site of the cubic fluorite. The tetragonal pattern is the oxygen columns' alternating shift along a.", "route": "As the wall moves, the threefold oxygens pass through the cations' plane, into the next tetrahedron along c.", "defect": "La in place of Hf paired with a vacancy of O, with a charge of +1", "site": "at (0, 0, 0) and (−0.25, −0.25, −0.25) of the non-polar parent's cell. The oxygen's site has 3 cation neighbours in A and 3 in B", "method": "Plane-wave PAW DFT at 0 K, with no applied field and no zero-point energy, in our DFT code, whose builds are named with the runs below. The main method is r²SCAN+rVV10, on whose forces the structures were relaxed. The periodic cell has 192 sites and two walls, and is 42 Å long. Its vectors are held at the clean cell's, midway through a step. The defect repeats every 7.1 Å along the wall, one to 51 Å², and every energy is for that area. A uniform background balances its charge, with no correction. Its images make a charged sheet, whose field can attract a wall that is more polarisable than a domain. One wall was put at 6 places, 2.6 Å apart. At each, the defect began on its own site, wherever the switching had carried that, and its diffusion wasn't searched. Deep in a domain the defect lies 11.1 Å or more from either wall. Each time DFT relaxed it, the learned potential PET-MAD then relaxed 11 shaken copies, and DFT tried the lowest other forms that it found, and those from the wall's other places, if any. PET-MAD also relaxed up to 28 starts each time with one nearby oxygen moved by about 1 Å. DFT tried up to three low forms from those, and any like forms from the other places, short of a hop, which lowered none of the structures. Switching carries one part of the defect along, and a wall that leaves it behind wasn't calculated. A wall's stated distance leaves out any slide or lean of under a fifth of a step. At its lowest place, the host's moves and any empty site count from a clean cell whose wall lies only about there, which can shift them by 0.1 Å or more. A climbing elastic band joins each place to the next. It began on the clean wall's path, and on another too where PET-MAD found a lower one from other orders of the moving rows. The values in r²SCAN, PBEsol, LDA and HSE06 are single points on the main method's structures, stretched to each one's own lattice, which tend to agree better than separate relaxations would. Our DFT code's energies are on a shifted 2×2×1 k-mesh, at a cutoff of 540 eV (510 in HSE06). Its search for lower electronic states was on for each of those points, which were closed shells, without spin.", "numerical_checks": "For 55 cases in AlN, GaN and ZnO, a cell of 1.5 or 2 times the area, with longer columns, changed 54 bindings by 0.012 eV on average (7% of their mean size, and 0.15 eV at most, though some under 0.04 eV rose by half or more), and one by 0.22 eV, or 46% (GaN's N vacancy with a charge of +3, which took another form in the wider cell). But the barrier through the defect, less the clean wall's, fell in 46 of the 47 that have one, on average by about 100% of its mean size, and in nine enough to change its sign. For three defects in PbTiO₃, at 2.25 times the area, those two changes were 27% and 87%. For six at HfO₂'s Pbca wall, at twice the area, they were 7% and 104%, and for a charged vacancy the second changed sign. At another of HfO₂'s (010) walls three bindings fell by 8 to 38%, most for a charged vacancy that had held the wall partway through a step. So barriers, and such bindings, hold only for the cell that is named. Other walls of fluorites, and the niobates, hadn't been compared so. In 16 cases VASP's bindings on the same structures differed by 4% on average. Three times as many shaken copies changed none of 15 defects in AlN, HfO₂ and PbTiO₃ by over 1 meV, but shakes can miss a lower form altogether. Only fluorites can have had such starts, and the method says if they did. ", "lab_check": "No measured wall energy, barrier or binding energy was found for HfO₂ or ZrO₂, so these values are unchecked. Of the first twelve 180° walls calculated in Hf₀.₅Zr₀.₅O₂, the main method's lowest is the one that is locally Pbca, which is the one that has been imaged (PMC8814215). That is a weak test, since earlier calculations agree. A preprint's line scans find more La at two of HfO₂'s walls than in the domains (arXiv:2603.15041), and our mark, set beforehand, was that La paired with a vacancy binds by over 0.05 eV at more than half of the walls. It does so at four of the six that were calculated, one of them by only 0.07 eV, and the other two give no binding, since the vacancy hops. That too is weak, as it tests only a sign, and our rule for telling a hop was settled after those runs.", "doubts": ["Some of these results are doubtful; see the notes after them."], "frame": "The wall lies in the xy plane, with the domain A above it and B below, and a step moves it upwards, so that B grows. From the non-polar parent, A's cations are shifted against its anions towards +x, and B's towards −x, and at a 90° wall both towards +z as well. A row is a line of atoms along x.", "energy_deep_in_B_less_that_deep_in_A_eV": {"r²SCAN+rVV10": -1.634, "r²SCAN": -1.541, "PBEsol": -1.433, "LDA": -1.577, "HSE06": -1.5}, "clean_wall's_barrier_eV": {"r²SCAN+rVV10": 0.097, "r²SCAN": 0.09, "PBEsol": 0.103, "LDA": 0.124, "HSE06": 0.097}, "as_the_wall_passes": {"states": ["defect deep in A", "wall 4.1 Å below the pair's middle, in a changed form", "top of band 1", "wall 0.7 Å below the pair's middle, after a hop", "top of band 2, after a hop", "wall 0.2 Å above the pair's middle, after a hop", "top of band 3, after a hop", "wall 4.6 Å above the pair's middle, in a changed form", "top of band 4", "wall 7.2 Å above the pair's middle, in a changed form", "defect deep in B, in a changed form"], "energies_eV": {"r²SCAN+rVV10": [0.0, -0.565, -0.137, -1.872, -1.818, -2.705, -1.501, -1.597, -1.503, -1.635, -1.634], "r²SCAN": [0.0, -0.609, -0.186, -1.88, -1.821, -2.671, -1.389, -1.489, -1.413, -1.537, -1.541], "PBEsol": [0.0, -0.544, -0.15, -1.751, -1.673, -2.459, -1.253, -1.377, -1.29, -1.426, -1.433], "LDA": [0.0, -0.526, -0.115, -1.82, -1.752, -2.586, -1.389, -1.532, -1.414, -1.574, -1.577], "HSE06": [0.0, -0.669, -0.21, -1.933, -1.892, -2.696, -1.295, -1.424, -1.356, -1.489, -1.5]}}, "in_r²SCAN+rVV10": {"clean_wall_energy_mJ_per_m2": 268, "single_domain": {"lattice_Å": {"a": 5.231, "b": 5.018, "c": 5.043}, "change_of_polarisation_as_the_wall_passes_by_Berry_phases_µC_per_cm2": 136.1}, "deep_in_A": {"La in place of Hf": {"distances_to_the_nearest_counter_ions_Å": [2.22, 2.31, 2.36, 2.37, 2.39, 2.44, 2.45, 3.19], "Bader_charge": 2.13}, "a vacancy of O": {"distances_of_the_nearest_counter_ions_from_the_empty_site_Å": [2.25, 2.36, 2.38, 3.22]}, "from_the_first_part_to_the_second_Å": [-1.85, 1.63, -2.08], "furthest_move_of_a_host_atom": "O, by 0.38 Å"}, "deep_in_B": {"La in place of Hf": {"distances_to_the_nearest_counter_ions_Å": [2.29, 2.4, 2.44, 2.44, 2.45, 2.48, 2.58, 2.67], "Bader_charge": 2.14}, "a vacancy of O": {"distances_of_the_nearest_counter_ions_from_the_empty_site_Å": [2.08, 2.25, 2.3, 3.27]}, "from_the_first_part_to_the_second_Å": [-3.24, 1.55, -1.92], "furthest_move_of_a_host_atom": "O, by 1.21 Å"}, "at_the_lowest_of_the_wall's_places": {"note": "The defect has left its named site here."}}, "from_the_last_filled_level_to_the_first_empty_one_on_the_k-mesh_deep_in_A_deep_in_B_and_at_the_lowest_place_eV": {"about": "The charged sheet bends the bands across this cell, which can narrow these by 1 eV or more, and in a squat cell its images can widen them. So they're neither the crystal's gap nor a lone defect's level.", "r²SCAN+rVV10": [2.67, 3.33, 3.76], "HSE06": [3.68, 4.36, 4.79], "with_the_walls_and_no_defect": {"r²SCAN+rVV10": 4.75, "HSE06": 5.88}}, "structure_in_r²SCAN+rVV10": {"about": "The atoms within 3.9 Å of the first-named part of the defect at the lowest of the wall's places, in Å from it. It has hopped there, and a vacancy's centre is still its old site.", "atoms": ["La 0.000 0.000 0.000", "O 0.798 0.941 1.921", "O -2.115 0.807 0.768", "O 1.412 -1.254 -1.478", "O 1.265 -1.609 1.319", "O -1.306 -1.531 1.413", "O -1.231 -1.610 -1.460", "O 1.597 1.409 -1.588", "O -1.666 1.413 -1.624", "O 3.181 0.786 0.545", "O -0.303 0.652 -3.329", "Hf -2.492 -2.428 -0.047", "Hf 2.493 -2.459 -0.097", "Hf 2.523 -0.173 2.471", "Hf 0.030 2.554 -2.489", "Hf -2.272 -0.224 -2.772", "Hf -2.568 -0.146 2.516", "Hf -2.551 2.559 -0.097", "Hf 2.551 2.590 -0.047", "Hf 0.180 -2.550 -2.602", "O 0.682 -3.516 -0.852", "Hf -0.016 -2.479 2.824", "Hf 2.530 -0.156 -2.789", "Hf -0.024 2.534 2.852", "O 1.215 3.441 1.204"]}, "notes_on_the_results": {"doubts": ["In 4 of the 11 states, which are marked below, an atom has entered the vacancy's cage of counter-ions or gone over halfway to its site, or lies over 1.8 Å off the clean wall's path. Their energies include that hop, so no binding, barrier or difference between the domains is given that would rest on them.", "In 4 of the 7 relaxed structures, which are marked below, a host atom lies over 1 Å from its place in the clean cell, so the defect has changed its form there. Any value that rests on them includes that change, which in so narrow a cell can take in a whole layer of oxygen. Such a layer can be half reversed, so the wall's stated distances are then only nominal, a lower form at one place may have been refused as another's, and one step's barrier isn't like for like with other defects'.", "At 3 of its places the flat wall was no minimum, and all or part of it moved with no barrier."]}, "run_times": ["r²SCAN+rVV10 relaxation of the unit cell in our DFT code, with starts or steps proposed by the learned potential PET-MAD, and its Berry phases (12 atoms): 73 s on 8 vCPUs (AMD EPYC).", "r²SCAN+rVV10 relaxations and elastic bands of a clean wall in our DFT code, with starts or steps proposed by the learned potential PET-MAD (96 atoms): 1,931 s on 8 vCPUs (AMD EPYC).", "r²SCAN+rVV10 single points in our DFT code, with a search for lower electronic states (96 atoms): 954 s on 8 vCPUs (AMD EPYC).", "r²SCAN+rVV10 relaxations and elastic bands of the clean wall in the defect's cell, in our DFT code, with starts or steps proposed by the learned potential PET-MAD (192 atoms): 2,864 s on 32 vCPUs (AMD EPYC).", "r²SCAN+rVV10 relaxations of the defect with the wall at one place, in our DFT code, with starts or steps proposed by the learned potential PET-MAD, 8 runs (191 atoms): 442 to 717 s each on 16 vCPUs (AMD EPYC, Intel Xeon).", "r²SCAN+rVV10 relaxations in our DFT code, where the defect's forms at the wall's places differed, from each other's, 2 runs (191 atoms): 3,753 to 3,781 s each on 16 vCPUs (AMD EPYC).", "a search by the learned potential PET-MAD for forms of the defect with one anion moved far, and r²SCAN+rVV10 relaxations in our DFT code of any low ones, 8 runs (191 atoms): 284 to 928 s each on 16 vCPUs (AMD EPYC, Intel Xeon).", "r²SCAN+rVV10 elastic bands of one step of the wall, in our DFT code, with starts or steps proposed by the learned potential PET-MAD, 4 runs (191 atoms): 1,859 to 4,406 s each on 16 vCPUs (AMD EPYC, Intel Xeon).", "r²SCAN+rVV10 single points in our DFT code, with a search for lower electronic states, 2 runs (191 to 192 atoms): 1,357 to 3,153 s each on 16 vCPUs (AMD EPYC, Intel Xeon).", "r²SCAN relaxation of the unit cell in our DFT code, with starts or steps proposed by the learned potential PET-MAD, and its Berry phases (12 atoms): 61 s on 8 vCPUs (AMD EPYC).", "r²SCAN single points in our DFT code, with a search for lower electronic states, 2 runs (191 to 192 atoms): 1,471 to 2,812 s each on 16 vCPUs (AMD EPYC).", "PBEsol relaxation of the unit cell in our DFT code, with starts or steps proposed by the learned potential PET-MAD, and its Berry phases (12 atoms): 63 s on 8 vCPUs (AMD EPYC).", "PBEsol single points in our DFT code, with a search for lower electronic states, 2 runs (191 to 192 atoms): 311 to 619 s each on 16 vCPUs (AMD EPYC, Intel Xeon).", "LDA relaxation of the unit cell in our DFT code, with starts or steps proposed by the learned potential PET-MAD, and its Berry phases (12 atoms): 55 s on 8 vCPUs (AMD EPYC).", "LDA single points in our DFT code, with a search for lower electronic states, 2 runs (191 to 192 atoms): 309 to 2,031 s each on 16 vCPUs (AMD EPYC).", "HSE06 relaxation of the unit cell in our DFT code, with starts or steps proposed by the learned potential PET-MAD (12 atoms): 63 s on 8 vCPUs (AMD EPYC).", "HSE06 single points in our DFT code, with a search for lower electronic states (192 atoms): 183 s on one H200.", "HSE06 single points in our DFT code, with a search for lower electronic states (191 atoms): 10,719 s on 32 vCPUs (AMD EPYC)."]}